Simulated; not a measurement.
{"film": "amorphous In–Ga oxide (In:Ga = 3:1)", "defect": "an oxygen vacancy", "method": "Plane-wave PAW DFT in VASP 6.6.1, with the potentials In_d, Ga_d_GW, Zn, O and H, at 450 eV, in a periodic amorphous cell of about 72 metal atoms, made self-consistent at the one k-point (¼, ¼, ¼). Each run begins with a rough one in PBEsol, which in a charged cell gives a BRMIX warning, as it starts from neutral atoms. Every run is a single point at a structure that r²SCAN relaxed in our DFT code, in a cell that a learned potential had quenched. A defect's structure is a minimum from a search about one site. It needn't be the lowest there, nor its charge the stable one. The cell has one defect for about 100 O, and a uniform background cancels any charge. Its O are matched to the perfect film's by the least movement, which also names any vacant site, and a distance from the defect is from the nearest of that site and its H. r²SCAN and LAK are meta-GGAs, and HSE06 is a screened hybrid. A quadrupole coupling, as NMR sees it, is C_Q = eQV_zz/h, where V_zz is the largest principal value in size of the electric field gradient at the nucleus, with the atoms at rest and no spin. η is that tensor's asymmetry, from 0 to 1, and near 1 the sign of C_Q means little. Q is 2.85783 for ²H, −25.58 for ¹⁷O, 772 for ¹¹⁵In, 107 for ⁷¹Ga and 122 for ⁶⁷Zn, in mb (Pyykkö, Mol. Phys. 116, 1328, 2018), the last good to 8%. The cores are frozen, so their polarisation is left out. The atoms described are any H, any hydroxyl's O, the nearest metal to any H on metal and, where electrons are trapped, the nearby metal or pair of metals whose spheres gain most s electrons in r²SCAN. Beside an H, those must also match the metals that hold the electrons in our DFT code. If that leaves no O or no metal, the most changed one is added, which is that within 4 Å whose 1s level the defect moves most, up or down. In, Ga and Zn count as bonded to O within 2.65, 2.35 and 2.5 Å, and to H within 2.45, 2.2 and 2.25, and H to O within 1.3.", "film's_making": "The film is modelled by 8 cubic, periodic and stoichiometric cells of 180 atoms, with no surface and no hydrogen of their own. A learned potential cooled each from a melt, at 10 K/ps from 1,900 to 700 K, at no pressure. r²SCAN relaxed the cells to zero pressure, though a cube keeps a shear stress of about 1 GPa, and aged them: it put a vacancy (neutral, and +2) or a proton at each O, or a hydride beside each metal atom, relaxed, undid that and relaxed again, and kept any form that was over 0.04 eV lower with no O–O or metal–metal bond. A wider search can still find lower ones. A sputtered or ALD film isn't made so, and its structure may differ.", "known_errors": "Against PySCF's r²SCAN with all electrons in 11 small molecules, the gradients at In, Ga and Zn were on average 10 to 12% too small with the usual potentials, and 2 to 4% with semicore ones, which free the next s and p shells. With either they were about 4% too small at O, and 3% too large at H. In four cells of amorphous InGaZnO₄, semicore potentials raised In's by 10%, Ga's by 9% and Zn's by 4%. No value here is corrected for that. In five defects' cells with the usual potentials, a cutoff of 600 eV or four k-points moved an element's in r²SCAN by under 1% on average. No larger cell was tried, and no second code has repeated a film.", "lab_check": "Against seven measured couplings of Zn, Ga and O in crystalline oxides and hydroxides, r²SCAN's median miss was 20%, which misses our bar of 15%, LAK's 20% and HSE06's 18%. r²SCAN's were 20 to 26% too small at three Ga, 43% at the one Zn, and up to 17% too large at three O. With semicore potentials, which we tried afterwards, its median miss was 18%. We found none at In or H, or in a film.", "series": "Quadrupole couplings: oxygen vacancies in amorphous In–Ga oxide (In:Ga = 3:1)", "cell": {"name": "cell 5, site 78", "atoms_with_no_defect": "In54 Ga18 O108", "side_Å": 13.21, "film's_density_g/cm³": 6.51}, "charge": "0", "metals_about_the_vacant_site_in_the_perfect_film": "In3Ga", "atoms_within_4_Å_of_the_defect_or_described_below,_by_their_numbers_in_this_cell,_xyz_in_Å": "the vacant site: 0.00 0.00 0.00; In 11: -1.30 -1.24 0.03; In 38: 1.04 -0.66 -1.53; Ga 67: 1.20 1.04 1.37; O 112: 0.16 2.16 0.22; O 145: 2.54 0.40 0.00; O 77: 0.01 0.37 2.67; In 41: -1.93 1.86 -0.28; O 110: -2.56 0.26 0.91; O 132: 0.26 -2.73 -0.70; O 149: -1.49 1.47 -2.28; O 160: 2.27 -0.51 2.45; O 155: -2.52 -1.57 -1.63; O 148: 1.93 1.06 -2.64; O 137: -0.10 -1.56 -3.25; Ga 66: 3.47 -0.89 1.04; Ga 64: 0.75 -1.29 3.45; O 105: -2.35 -2.68 1.25; In 7: -1.89 -0.43 -3.30; O 86: 2.66 -1.58 -2.35; O 92: 2.33 2.36 2.08", "about_this_form": ["In r²SCAN this form's highest filled level lies over the conduction edge or within 0.3 eV of it, so in a larger cell the band may take its electrons."], "nuclei": [{"nucleus": "¹⁷O of atom 112", "is": "the most changed O within 4 Å", "neighbours_(and_how_many_O_each_metal_has)": "Ga at 1.91 Å (5 O), In at 2.07 Å (5 O), In at 2.17 Å (5 O)", "from_the_defect_Å": 2.17, "in_the_perfect_film": "Ga at 1.95 Å (6 O), In at 2.00 Å (4 O), In at 2.08 Å (5 O)", "moved_from_there_Å": 0.41, "in_the_perfect_film_in_r²SCAN": {"C_Q_MHz": 5.54, "η": 0.65}, "C_Q_MHz": {"r²SCAN": 6.3, "LAK": 5.93, "HSE06": 6.6}, "η": {"r²SCAN": 0.28, "LAK": 0.28, "HSE06": 0.27}}, {"nucleus": "¹¹⁵In of atom 11", "is": "a metal with a share of the trapped electrons", "neighbours": "O at 2.09, 2.15, 2.16 and 2.27 Å; nearest metal In at 2.87 Å", "from_the_defect_Å": 1.8, "in_the_perfect_film": "O at 2.05, 2.08, 2.09, 2.15 and 2.18 Å; nearest metal In at 3.13 Å", "moved_from_there_Å": 0.29, "s_electrons_gained_in_r²SCAN": 0.1, "in_the_perfect_film_in_r²SCAN": {"C_Q_MHz": 114, "η": 0.99}, "C_Q_MHz": {"r²SCAN": 154, "LAK": 162, "HSE06": 169}, "η": {"r²SCAN": 0.73, "LAK": 0.85, "HSE06": 0.78}}, {"nucleus": "¹¹⁵In of atom 38", "is": "a metal with a share of the trapped electrons", "neighbours": "O at 2.04, 2.23, 2.25, 2.37 and 2.39 Å; nearest metal In at 2.87 Å", "from_the_defect_Å": 1.96, "in_the_perfect_film": "O at 2.01, 2.07, 2.19, 2.20, 2.37 and 2.38 Å; nearest metal In at 3.20 Å", "moved_from_there_Å": 0.14, "s_electrons_gained_in_r²SCAN": 0.08, "in_the_perfect_film_in_r²SCAN": {"C_Q_MHz": -325, "η": 0.54}, "C_Q_MHz": {"r²SCAN": -279, "LAK": -298, "HSE06": -299}, "η": {"r²SCAN": 0.54, "LAK": 0.5, "HSE06": 0.54}}], "other_atoms_within_4_Å": {"columns": "the atom (and its neighbours), its distance from the defect in Å, C_Q in MHz in the perfect film in r²SCAN, the same here in r²SCAN, LAK and HSE06, and η here in r²SCAN", "rows": ["Ga 67 (5 O, was 6 O) 2.10 9.8 13.4 13.5 13.8 0.84", "O 145 (In2Ga2) 2.58 2.88 2.95 2.91 3.07 0.45", "O 77 (InGa2) 2.69 5.14 5.32 5.04 5.45 0.60", "In 41 (5 O) 2.70 141 -217 -215 -227 0.90", "O 110 (In4) 2.73 6.65 6.87 6.29 7.16 0.42", "O 132 (In4) 2.83 2.62 2.80 2.61 2.89 0.62", "O 149 (In4) 3.09 -2.13 -2.72 -2.53 -2.90 0.22", "O 160 (InGa3) 3.38 2.38 3.04 2.87 3.17 0.28", "O 155 (In3) 3.38 4.54 4.49 4.05 4.76 0.43", "O 148 (In4) 3.44 -3.04 -3.35 -3.19 -3.58 0.56", "O 137 (In3) 3.61 3.02 -2.73 -2.59 -2.82 0.90", "Ga 66 (4 O) 3.74 21.5 22.5 22.7 23.3 0.88", "Ga 64 (5 O) 3.76 7.9 9.0 9.1 9.4 0.03", "O 105 (In3Ga) 3.78 1.15 1.89 1.83 1.93 0.36", "In 7 (6 O) 3.83 -155 -168 -166 -175 0.50", "O 86 (In3) 3.89 5.00 4.86 4.42 5.21 0.40", "O 92 (In3Ga) 3.92 -1.98 -2.14 -2.04 -2.24 0.12"]}, "run_times": ["r²SCAN ground state, with core levels and field gradients, in VASP, 2 runs (179 to 180 atoms): 562 to 658 s each on 16 vCPUs (AMD EPYC).", "LAK ground state, with core levels and field gradients, in VASP (179 atoms): 1,102 s on 16 vCPUs (AMD EPYC).", "HSE06 ground state, with core levels and field gradients, in VASP (179 atoms): 3,608 s on 16 vCPUs (Intel Xeon)."]}